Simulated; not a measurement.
{"formula": "RbSrPuCl6", "space_group": "P-31c", "property": "orbital make-up of the electronic states", "method": {"name": "r²SCAN+U (U = 1 eV on Pu), with Löwdin's projections of the states", "program": "dft", "known_error": "We haven't tested it with a U on an f shell, and without a U another choice of orbitals often changes a share by 10 to 60% of itself, and typically moves a centre by 0.1 eV, or by 0.3 for an early metal's d and 0.7 for a metal's p."}, "notes": ["The DFT code projects the states on free atoms' orbitals, made orthogonal by Löwdin's method, and our own script averages over energy, so counts and shares are approximate.", "A shell's centre is the mean energy of the middle 80% of its filled states, over all its element's atoms, and its marks are the means around their 10% and 90% points. Its count includes its share of the bonds, so a formally empty shell has one too.", "Energies are from the valence-band top, and states are counted down to −12 eV, or −17 for Rb 4p, Pu 6d and Cl 3p. A shell may have gaps between its marks, so its centre is a mean and needn't be a level. Weight in a distant band can pull a mark far out, and the centre too.", "The U lowers the filled states of the shell that it acts on and raises the empty ones, so these figures depend on its size.", "In reality the 5f states of Pu are much changed by spin–orbit coupling and by correlation, which are left out, so their figures are only a rough guide.", "The shares of the highest filled and the lowest empty state are means over any states that are degenerate with them. Those within 0.3 eV can differ, since a flatter band nearby can outweigh that state.", "The rest of the states lies in shells that aren't named, such as most elements' outer s, or in no orbital, as between the atoms. Most metals' empty p shells aren't projected on, so their neighbours' counts and shares take in part of that weight.", "The empty d shell of Sr is projected on for the shares, and not for the counts.", "The d shells of Sr and Pu are wide enough to take in part of the neighbours' states, so their weight in the filled states can be too high.", "These states are calculated without spin–orbit coupling, which would split Rb 4p.", "The remaining notes are on the crystal's structure and ground state.", "With spin–orbit coupling a gap in r²SCAN+U is usually too narrow, so it needn't be nearer the real one than the gap without.", "r²SCAN+U can choose the wrong magnetic order, or give one to a crystal that really has none."], "caution": "The crystal's structure or ground state is in some doubt; see the notes after the results.", "structure": {"cell": {"a": 7.469, "c": 13.523}, "sites": [["Rb", "2b", 0, 0, 0], ["Sr", "2c", "1/3", "2/3", 0.25], ["Pu", "2d", "2/3", "1/3", 0.25], ["Cl", "12i", 0.0157, 0.3759, 0.6373]], "relaxed_in": "r²SCAN+U (U = 1 eV on Pu)", "starting_structure": "a calculated one from the Alexandria database"}, "values": {"filled_shells": {"Rb 4p": {"electrons_per_atom": 6.0, "centre_eV": -9.98, "lower_mark_eV": -10.0, "upper_mark_eV": -10.0}, "Pu 6d": {"electrons_per_atom": 1.8, "centre_eV": null, "lower_mark_eV": null, "upper_mark_eV": -2.7}, "Pu 5f": {"electrons_per_atom": 5.2, "centre_eV": -0.55, "lower_mark_eV": -2.3, "upper_mark_eV": 0.0}, "Cl 3p": {"electrons_per_atom": 5.6, "centre_eV": -2.66, "lower_mark_eV": -3.4, "upper_mark_eV": -2.1}}, "shares_within_0.3_eV_of_the_valence_band_top_percent": {"Pu 5f": 92, "Cl 3p": 7, "the rest": 1}, "shares_within_0.3_eV_of_the_conduction_band_bottom_percent": {"Pu 5f": 93, "Cl 3p": 6, "the rest": 1}, "shares_of_the_highest_filled_state_percent": {"Pu 5f": 98, "Cl 3p": 1}, "shares_of_the_lowest_empty_state_percent": {"Pu 5f": 93, "Cl 3p": 4, "Sr 4d": 1, "the rest": 1}, "other_spins_edge_below_the_valence_band_top_eV": 1.95, "other_spins_edge_above_the_conduction_band_bottom_eV": 1.68, "top_and_bottom_have_opposite_spins": false}, "ground_state": {"method": "r²SCAN+U", "program": "dft", "energy_above_hull_meV_per_atom": 41, "magnetic_order": "ferromagnetic", "kind_of_order_is_decided_in_this_method": false}, "notes_on_the_results": {"notes": ["Part of Pu 6d lies far down, among the s bands, which pull its lower mark down to −14.8 eV, and can pull its centre too, which comes out at −5.77 eV, so neither is given as a value.", "The highest energy at which Rb 4p holds most of the states is −9.95 eV, and the next band begins 6.10 eV above that.", "The remaining notes are on the crystal's structure and ground state.", "The ground state's moments on plutonium are the spins alone, without the orbital moments that spin–orbit coupling brings. The real moments on plutonium, and their order, may be quite different, or they may vanish.", "The magnetic order is undecided, since the lowest states are too close to rank with confidence. The spins lie 7.5 Å or more apart and hardly couple, so they would be paramagnetic at all but the lowest temperatures.", "An order of the f orbitals strains the crystal by up to 0.3% and shifts atoms by up to 0.03 Å, which is averaged out in the structure that is given.", "The electrons with a U may settle in several states, and this is the lowest that a search found in this cell."]}, "run_times": {"this_property": ["r²SCAN+U single point with density of states, 2 runs (18 atoms, 48 k-points, 324-point k-mesh for the density of states, spin-polarised): 89 s to 3.8 min each on 16 vCPUs.", "Of these, the runs added for the analysis of the shells (methods run: r²SCAN+U) used 60 vCPU-minutes.", "Of these, the runs added for the analysis of the band edges (methods run: r²SCAN+U) used 24 vCPU-minutes.", "A calculation may also rest on runs that weren't added for it."]}}